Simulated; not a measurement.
{"formula": "V3O5F", "space_group": "Pmn2_1", "property": "phonon spectrum", "method": {"name": "harmonic phonons by finite displacements in r²SCAN+U", "program": "The DFT code for the forces and phonopy 4.13 for the interpolation, with our own scripts for the force constants and sums", "known_error": "In our tests of r²SCAN on magnetic insulators, mostly with a U, the highest optical frequency at Γ, without any longitudinal shift, was typically 1% from the measured one and at worst 35% (17 crystals), and the entropy, which lacks the spins' part, up to 22% too low (4)."}, "notes": ["The force constants are from frozen waves at 12 distinct wavevectors, on a superlattice that is at least 9 Å across.", "The LO–TO splitting is from Born charges and ε∞ found by perturbation theory with PBEsol+U, on the crystal as relaxed in PBEsol+U, with a U of 2.4 eV on V, so the longitudinal modes and the highest frequency are less sure than the rest.", "The optical frequencies at Γ are without the shift of the longitudinal modes.", "On a superlattice under 10 Å across the displacements may be off by 5% or more, since it has few of the long waves on which they rest.", "The sums over the modes are given whether or not the crystal survives to each temperature, and leave out anharmonicity, thermal expansion and the spins' part.", "An instability between the calculated wavevectors could be missed, as could a weak one to a uniform strain.", "The Debye temperature is that of a Debye spectrum with the same mean frequency, and can lie far from the usual one, which rests on the sound waves.", "The dispersion's lines are in the reciprocal axes of the conventional cell, and run from Γ up to the wave that doubles the primitive cell. A point with * is interpolated, which is least sure for the lowest branches, and can make a real mode imaginary. At ζ = 0 the longitudinal modes have their shift for that direction. On a superlattice under 10 Å across, a low mode with * can be off by half or more, as one was in our test of HfVGe.", "Wavevectors q are in the reciprocal axes of the conventional cell.", "The remaining notes are on the crystal's structure and ground state.", "In our tests on oxides, the gap in r²SCAN with a U missed measured ones by 0.5 eV on average, and was about as often too wide as too narrow.", "r²SCAN+U can choose the wrong magnetic order, or give one to a crystal that really has none."], "caution": "Some of these results are doubtful; see the notes after them.", "structure": {"cell": {"a": 2.986, "b": 4.541, "c": 13.613}, "sites": [["V", "2a", 0, 0.2031, 0], ["V", "2a", 0, 0.2118, 0.3139], ["V", "2a", 0, 0.2915, 0.6569], ["O", "2a", 0, 0.5162, 0.2242], ["O", "2a", 0, 0.5741, 0.5506], ["O", "2a", 0, 0.9275, 0.0883], ["O", "2a", 0, 0.9543, 0.4208], ["O", "2a", 0, 0.9727, 0.7559], ["F", "2a", 0, 0.5593, 0.8863]], "relaxed_in": "r²SCAN+U (U = 1 eV on V)", "starting_structure": "a calculated one from the Materials Project"}, "values": {"has_imaginary_modes": false, "highest_frequency_cm-1": 766, "optical_frequencies_at_gamma_cm-1": [98, 113, 115, 142, 144, 148, 154, 173, 186, 196, 197, 211, 258, 266, 283, 299, 304, 307, 308, 335, 341, 353, 368, 371, 388, 390, 391, 400, 400, 403, 411, 420, 424, 425, 425, 444, 449, 489, 492, 516, 539, 551, 552, 557, 566, 599, 657, 678, 717, 754, 758], "highest_longitudinal_frequency_at_gamma_cm-1": 765, "frequencies_at_zone_boundary_cm-1": {"q = (0, 0, 1/2)": [58, 58, 62, 62, 97, 97, 134, 134, 157, 157, 175, 175, 197, 197, 249, 249, 285, 285, 302, 302, 306, 306, 341, 341, 355, 355, 389, 389, 392, 392, 401, 401, 411, 411, 422, 422, 424, 424, 451, 451, 490, 490, 542, 542, 551, 551, 568, 568, 657, 657, 716, 716, 757, 757], "q = (0, 1/2, 1/2)": [106, 106, 114, 114, 149, 149, 157, 157, 178, 178, 190, 190, 228, 228, 243, 243, 266, 266, 300, 300, 316, 316, 321, 321, 348, 348, 357, 357, 375, 375, 406, 406, 409, 409, 430, 430, 448, 448, 466, 466, 500, 500, 522, 522, 551, 551, 582, 582, 652, 652, 722, 722, 760, 760], "q = (0, 1/2, 0)": [109, 114, 114, 120, 141, 148, 150, 166, 177, 178, 178, 185, 220, 228, 249, 255, 267, 269, 284, 308, 317, 320, 323, 329, 338, 347, 354, 362, 372, 378, 405, 406, 407, 412, 426, 433, 440, 448, 463, 472, 500, 500, 522, 523, 551, 551, 578, 582, 643, 667, 708, 736, 753, 764], "q = (1/2, 1/2, 0)": [147, 147, 179, 179, 187, 187, 201, 201, 222, 222, 240, 240, 249, 249, 262, 262, 276, 276, 293, 293, 302, 302, 307, 307, 344, 344, 352, 352, 388, 388, 412, 412, 426, 426, 437, 437, 460, 460, 469, 469, 478, 478, 522, 522, 531, 531, 577, 577, 618, 618, 662, 662, 690, 690], "q = (1/2, 1/2, 1/2)": [152, 152, 176, 176, 193, 193, 199, 199, 210, 210, 240, 240, 247, 247, 270, 270, 280, 280, 292, 292, 301, 301, 307, 307, 344, 344, 352, 352, 385, 385, 413, 413, 429, 429, 441, 441, 453, 453, 468, 468, 480, 480, 520, 520, 534, 534, 575, 575, 620, 620, 661, 661, 690, 690], "q = (1/2, 0, 1/2)": [160, 160, 196, 196, 208, 208, 227, 227, 232, 232, 245, 245, 249, 249, 279, 279, 294, 294, 304, 304, 315, 315, 325, 325, 340, 340, 358, 358, 389, 389, 395, 395, 406, 406, 434, 434, 438, 438, 465, 465, 487, 487, 528, 528, 562, 562, 572, 572, 608, 608, 648, 648, 696, 696], "q = (1/2, 0, 0)": [163, 163, 198, 198, 205, 205, 216, 216, 233, 233, 247, 247, 254, 254, 280, 280, 294, 294, 300, 300, 318, 318, 323, 323, 344, 344, 356, 356, 391, 391, 393, 393, 403, 403, 434, 434, 443, 443, 466, 466, 484, 484, 528, 528, 562, 562, 572, 572, 608, 608, 648, 648, 696, 696]}, "dispersion_cm-1": {"(ζ, 0, 0)": {"ζ = 0": [0, 0, 0, 98, 113, 115, 144, 148, 150, 154, 173, 186, 196, 204, 211, 258, 266, 283, 299, 304, 307, 335, 341, 349, 353, 368, 371, 390, 391, 399, 400, 403, 411, 420, 424, 425, 425, 444, 448, 449, 492, 502, 516, 539, 551, 557, 566, 599, 603, 657, 678, 717, 754, 758], "ζ = 1/4": [129, 132, 142, 147, 150, 173, 189, 190, 211, 214, 228, 245, 245, 269, 276, 280, 285, 292, 300, 306, 312, 325, 328, 349, 349, 350, 359, 362, 372, 372, 389, 392, 403, 411, 419, 421, 422, 437, 453, 457, 471, 489, 506, 523, 562, 564, 585, 593, 615, 632, 660, 673, 726, 728], "ζ = 1/2": [163, 163, 198, 198, 205, 205, 216, 216, 233, 233, 247, 247, 254, 254, 280, 280, 294, 294, 300, 300, 318, 318, 323, 323, 344, 344, 356, 356, 391, 391, 393, 393, 403, 403, 434, 434, 443, 443, 466, 466, 484, 484, 528, 528, 562, 562, 572, 572, 608, 608, 648, 648, 696, 696]}, "(0, ζ, 0)": {"ζ = 0": [0, 0, 0, 98, 113, 115, 142, 144, 148, 154, 176, 188, 196, 197, 211, 258, 283, 299, 299, 304, 308, 322, 335, 343, 353, 368, 371, 388, 390, 398, 400, 400, 403, 420, 420, 424, 425, 428, 444, 450, 489, 492, 516, 547, 551, 552, 557, 599, 608, 678, 694, 728, 754, 765], "ζ = 1/4*": [70, 81, 87, 107, 110, 125, 128, 146, 173, 187, 193, 197, 205, 221, 228, 244, 261, 279, 291, 311, 314, 321, 324, 346, 351, 357, 367, 374, 380, 386, 402, 403, 406, 411, 422, 422, 427, 447, 460, 466, 494, 496, 519, 538, 551, 551, 567, 582, 635, 669, 709, 718, 753, 766], "ζ = 1/2": [109, 114, 114, 120, 141, 148, 150, 166, 177, 178, 178, 185, 220, 228, 249, 255, 267, 269, 284, 308, 317, 320, 323, 329, 338, 347, 354, 362, 372, 378, 405, 406, 407, 412, 426, 433, 440, 448, 463, 472, 500, 500, 522, 523, 551, 551, 578, 582, 643, 667, 708, 736, 753, 764]}, "(0, 0, ζ)": {"ζ = 0": [0, 0, 0, 98, 113, 115, 142, 144, 149, 154, 173, 186, 196, 197, 211, 266, 276, 293, 300, 304, 307, 308, 336, 341, 353, 368, 380, 388, 390, 391, 400, 403, 409, 411, 420, 424, 425, 429, 449, 452, 489, 492, 539, 545, 551, 552, 566, 569, 657, 657, 711, 717, 755, 758], "ζ = 1/4*": [30, 33, 45, 83, 100, 123, 133, 140, 148, 160, 168, 184, 196, 197, 226, 268, 272, 292, 301, 304, 305, 307, 338, 341, 351, 364, 386, 389, 390, 392, 400, 403, 409, 412, 421, 423, 424, 427, 450, 452, 489, 491, 540, 544, 551, 552, 567, 569, 657, 657, 713, 717, 755, 757], "ζ = 1/2": [58, 58, 62, 62, 97, 97, 134, 134, 157, 157, 175, 175, 197, 197, 249, 249, 285, 285, 302, 302, 306, 306, 341, 341, 355, 355, 389, 389, 392, 392, 401, 401, 411, 411, 422, 422, 424, 424, 451, 451, 490, 490, 542, 542, 551, 551, 568, 568, 657, 657, 716, 716, 757, 757]}}, "density_of_states": {"bin_width_cm-1": 40, "percent_of_modes": [0, 1, 2, 5, 8, 8, 7, 10, 9, 8, 10, 7, 5, 5, 4, 3, 3, 3, 2, 0]}, "mean_frequency_cm-1": 377, "mean_frequency_by_element_cm-1": {"V": 300, "O": 438, "F": 307}, "debye_temperature_of_the_mean_frequency_K": 724, "widest_gap_cm-1": 0, "zero_point_energy_meV_per_atom": 70.2, "vibrational_free_energy_meV_per_atom": {"50 K": 70, "100 K": 69, "200 K": 63, "298 K": 50, "600 K": -26, "1000 K": -181}, "vibrational_entropy_J_per_K_mol_atoms": {"50 K": 0.4, "100 K": 2.6, "200 K": 9.5, "298 K": 16.2, "600 K": 31.0, "1000 K": 43.2}, "isochoric_heat_capacity_J_per_K_mol_atoms": {"50 K": 1.3, "100 K": 5.9, "200 K": 14.3, "298 K": 18.8, "600 K": 23.1, "1000 K": 24.2}, "isochoric_specific_heat_at_298_K_J_per_g_K": 0.671, "mean_on_site_force_constant_N_per_m": {"V": 329, "O": 205, "F": 115}, "rms_displacement_along_one_axis_at_298_K_Å": {"V": 0.063, "O": 0.075, "F": 0.083}, "rms_displacement_along_one_axis_at_0_K_Å": {"V": 0.038, "O": 0.054, "F": 0.057}, "rms_displacement_by_axis_at_298_K_Å": {"V": {"a": 0.057, "b": 0.066, "c": 0.066}, "O": {"a": 0.07, "b": 0.078, "c": 0.078}, "F": {"a": 0.074, "b": 0.088, "c": 0.086}}}, "ground_state": {"method": "r²SCAN+U", "program": "dft", "energy_above_hull_meV_per_atom": 0, "magnetic_order": "ferromagnetic"}, "notes_on_the_results": {"notes": ["Those differ slightly, which adds to the error of any difference between the runs, and can by itself fail a check.", "The zone's boundary is listed only where a wave doubles the cell. The softest mode there has 64% of its kinetic energy on V and 28% on O, and moves the atoms mostly along a.", "The spectrum has no gap wider than 6 cm⁻¹.", "The forces are those of its calculated ferromagnetic order at 0 K."]}, "run_times": {"this_property": ["r²SCAN+U single point, 203 runs (spin-polarised): from 40 s (18 atoms, 384 k-points) to 18 min (72 atoms, 96 k-points) on 16 vCPUs, summing to 21 h.", "PBEsol+U single point, 5 runs (18 atoms, spin-polarised): from 17 s (24 k-points, light settings) to 94 s (192 k-points) on 4 vCPUs (Intel Xeon), summing to 3.1 min.", "PBEsol+U search for the lowest filling of the orbitals, 2 runs (18 atoms, 18 k-points, spin-polarised, light settings): 31 s to 1.9 min each on 4 vCPUs (Intel Xeon).", "PBEsol+U single point, 4 runs (18 atoms, spin-polarised): from 24 s (24 k-points, light settings) to 90 s (48 k-points) on 4 vCPUs (Intel Xeon), summing to 3.7 min.", "PBEsol+U relaxation (18 atoms, 120 k-points, spin-polarised, 6 steps): 36 s on 16 vCPUs (Intel Xeon).", "PBEsol+U single point with band energies, 2 runs (18 atoms, 192 k-points, spin-polarised): 22 s (bands at 29 k-points) and 51 s (bands at 152 k-points) on 16 vCPUs (Intel Xeon).", "PBEsol+U single point with band energies (18 atoms, 192 k-points, bands at 15 k-points, spin-polarised): 70 s on 4 vCPUs (Intel Xeon).", "PBEsol+U DFPT permittivity and Born charges with their ground state (18 atoms, 192 k-points, further k-points of its own for the field's response, spin-polarised): 3.3 min on 16 vCPUs (Intel Xeon).", "phonopy, phonon spectrum and thermal properties from given force constants (18 atoms): 4 s on 4 vCPUs (AMD EPYC).", "phonopy, phonon density of states from given force constants (18 atoms): 3 s on 4 vCPUs (AMD EPYC).", "phonopy, phonon dispersion from given force constants (18 atoms): 2 s on 4 vCPUs (AMD EPYC).", "Together these used 336 vCPU-hours."]}}